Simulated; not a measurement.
{"formula": "Cu2Ga2TeS3", "space_group": "C2", "property": "Raman spectrum", "method": {"name": "harmonic modes at Γ, from force constants, Born charges and Raman tensors by perturbation theory in r²SCAN, with Placzek's formula for a powder's areas at 532 nm and 300 K, off resonance", "program": "The DFT code, with our own scripts for the modes, their symmetries and their areas", "known_error": "In our tests on 40 insulators, half of 110 measured Raman lines were met within 1.4%, and nine in ten within 7%; the line of largest area was the one that is measured strongest in 8 of 10 crystals (whose spectra we took from memory), and no efficiency was set against a measured one."}, "notes": ["Strongest means of largest area. Widths aren't calculated, and a narrow line may stand taller.", "Only a few kinds of bond are examined in naming a mode's motion, so it may also stretch others.", "Copper's filled 3d levels lie too high in r²SCAN, which often makes the gap far too narrow, so the electrons' response may be several times too large.", "Stability away from Γ wasn't calculated.", "The values leave out spin–orbit coupling.", "The remaining notes are on the crystal's structure and ground state.", "r²SCAN puts Cu's and Ag's filled d levels too high, so such a compound's gap is typically 0.6 to 1.1 eV too narrow, and can close."], "caution": "Some of these results are doubtful; see the notes after them.", "values": {"lines_allowed_by_symmetry": 21, "strongest_line_cm-1": 297, "strongest_line_percent_of_area": 32, "strongest_line_efficiency_1e-9_per_cm_per_sr": 5500, "total_efficiency_1e-9_per_cm_per_sr": 17000, "lines": [{"frequency_cm-1": 72, "symmetry": "B", "area_percent_of_strongest": 4, "kinetic_energy_and_motion": "Cu 60%, Te 17%"}, {"frequency_cm-1": 78, "symmetry": "A", "area_percent_of_strongest": "<1", "kinetic_energy_and_motion": "Cu 67%"}, {"frequency_cm-1": 91, "symmetry": "B", "area_percent_of_strongest": 2, "kinetic_energy_and_motion": "Cu 52%, Ga 22%, Te 20%"}, {"frequency_cm-1": 99, "symmetry": "A", "area_percent_of_strongest": 1, "kinetic_energy_and_motion": "Cu 64%, Ga 20%"}, {"frequency_cm-1": 103, "symmetry": "B", "area_percent_of_strongest": "<1", "kinetic_energy_and_motion": "Ga 52%, Cu 23%"}, {"frequency_cm-1": 113, "symmetry": "A", "area_percent_of_strongest": 1, "kinetic_energy_and_motion": "Ga 59%, Cu 28%"}, {"frequency_cm-1": 150, "symmetry": "A", "area_percent_of_strongest": 3, "kinetic_energy_and_motion": "Cu 73%, Te 16%"}, {"frequency_cm-1": 157, "symmetry": "B", "area_percent_of_strongest": 6, "kinetic_energy_and_motion": "Cu 47%, Ga 41%"}, {"frequency_cm-1": 171, "symmetry": "B", "area_percent_of_strongest": 10, "kinetic_energy_and_motion": "Te 51%, Cu 47%"}, {"frequency_cm-1": 185, "symmetry": "A", "area_percent_of_strongest": 4, "kinetic_energy_and_motion": "Ga 55%, Cu 28%"}, {"frequency_cm-1": 216, "symmetry": "B", "area_percent_of_strongest": 15, "kinetic_energy_and_motion": "Ga 53%, Te 41%"}, {"frequency_cm-1": 220, "symmetry": "A", "area_percent_of_strongest": 84, "kinetic_energy_and_motion": "Ga 61%, Te 28%"}, {"frequency_cm-1": 253, "symmetry": "A", "area_percent_of_strongest": 25, "kinetic_energy_and_motion": "S 81%; stretches Cu–S"}, {"frequency_cm-1": 257, "symmetry": "B", "area_percent_of_strongest": 31, "kinetic_energy_and_motion": "S 78%, Cu 16%; stretches Cu–S"}, {"frequency_cm-1": 274, "symmetry": "B", "area_percent_of_strongest": 2, "kinetic_energy_and_motion": "S 94%; stretches Cu–S"}, {"frequency_cm-1": 297, "symmetry": "A", "area_percent_of_strongest": 100, "kinetic_energy_and_motion": "S 87%; stretches Ga–S and Cu–S"}, {"frequency_cm-1": 304, "symmetry": "B", "area_percent_of_strongest": 4, "kinetic_energy_and_motion": "S 70%, Ga 28%; stretches Ga–S"}, {"frequency_cm-1": 319, "symmetry": "A", "area_percent_of_strongest": 5, "kinetic_energy_and_motion": "S 80%, Ga 19%; stretches Ga–S"}, {"frequency_cm-1": 323, "symmetry": "B", "area_percent_of_strongest": 7, "kinetic_energy_and_motion": "S 93%; stretches Ga–S"}, {"frequency_cm-1": 331, "symmetry": "A", "area_percent_of_strongest": 6, "kinetic_energy_and_motion": "S 78%, Ga 21%; stretches Ga–S"}, {"frequency_cm-1": 336, "symmetry": "B", "area_percent_of_strongest": 2, "kinetic_energy_and_motion": "S 82%, Ga 18%; stretches Ga–S"}], "optical_modes_by_where_symmetry_allows_them": {"Raman and infrared": "10A + 11B"}, "mean_electronic_permittivity": 8.56}, "structure": {"cell": {"a": 12.141, "b": 5.484, "c": 5.513, "beta": 116.31}, "sites": [["Cu", "4c", 0.1382, 0, 0.8629], ["Ga", "4c", 0.1301, 0.5417, 0.3961], ["Te", "2a", 0, 0.2593, 0], ["S", "2b", 0, 0.78, 0.5], ["S", "4c", 0.25, 0.2769, 0.746]], "relaxed_in": "r²SCAN", "starting_structure": "a calculated one from the Open Quantum Materials Database"}, "ground_state": {"method": "r²SCAN", "program": "dft", "energy_above_hull_meV_per_atom": 42, "magnetic_order": "none"}, "notes_on_the_results": {"notes": ["The line at 220 cm⁻¹ is 84% as strong as the strongest, so a small error could make them change places.", "In the vibration at 297 cm⁻¹, with the largest move of an atom taken as 0.1 Å, the first-order changes of length include +0.05 to +0.07 Å for Cu–S (2.30 to 2.32 Å long, and changing most at 2.31), −0.07 to −0.05 Å for Ga–S (2.31 to 2.34 Å long, and changing most at 2.33) and +0.03 Å for Ga–Te (2.57 Å long).", "With a least direct gap of only 0.98 eV in r²SCAN, the Raman strengths are rough, and in our test a gap of 1.2 eV gave ZnO the wrong strongest line. They grow fast as a gap narrows, so any error in the gap shows in them, and a laser of 2.33 eV that is near the real gap, or above it, gives other strengths, by resonance.", "Polar modes are given at their transverse frequencies, with only the Raman area that is scattered within about 15 cm⁻¹ of those. Their longitudinal and oblique waves scatter at other frequencies, up to 363 cm⁻¹, and are left out of the lines, the total and the shares."]}, "run_times": {"this_property": ["r²SCAN DFPT Γ-point phonons, permittivity and Born charges with their ground state (8 atoms, 128 k-points, 432-point k-mesh for the density and further k-points of its own for the field's response): 2.4 min on 16 vCPUs (AMD EPYC).", "r²SCAN DFPT Raman tensors and χ⁽²⁾ with their ground state (8 atoms, 100 k-points, 10×10×10 k-mesh for the density and further k-points of its own for the field's response): 20 min on 16 vCPUs (AMD EPYC).", "Together these used 5.9 vCPU-hours."]}}